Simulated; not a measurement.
{"formula": "CrV2O6", "space_group": "P4_2/mnm", "property": "band gap", "method": {"name": "HSE06, without phonons or spin–orbit coupling", "program": "dft", "known_error": "In our tests on 44 magnetic insulators of 3d metals, HSE06 missed the measured gap, mostly an edge of absorption, by 0.7 eV on average, and was usually too wide."}, "notes": ["HSE06 can hold up moments and open a false gap in a compound that is really a metal, as many with one d electron or a mixed valence are.", "The remaining notes are on the crystal's structure and ground state.", "r²SCAN+U can choose the wrong magnetic order, or give one to a crystal that really has none."], "caution": "The crystal's structure or ground state is in some doubt; see the notes after the results.", "values": {"band_gap_eV": 0.39, "gap_type": "direct", "valence_top_at": "Γ", "conduction_bottom_at": "Γ", "least_direct_gap_eV": 0.39, "sizes_of_the_largest_moments_within_atomic_spheres_μB": {"Cr": 2.36, "V": 0.6, "O": 0.12}}, "structure": {"cell": {"a": 4.527, "c": 8.586}, "sites": [["Cr", "2a", 0, 0, 0], ["V", "4e", 0, 0, 0.3307], ["O", "4f", 0.308, 0.308, 0], ["O", "8j", 0.3015, 0.3015, 0.3263]], "relaxed_in": "r²SCAN+U (U = 1 eV on Cr and 1 eV on V)", "starting_structure": "a guess, made by putting other elements into another crystal's structure, and relaxing or resizing it with learned potentials"}, "ground_state": {"method": "r²SCAN+U", "program": "dft", "energy_above_hull_meV_per_atom": 43, "band_gap_eV": 0.0, "magnetic_order": "ferromagnetic"}, "notes_on_the_results": {"notes": ["Both edges belong to the majority spin.", "The conduction bands are as low at M, to within 0.01 eV.", "The remaining notes are on the crystal's structure and ground state.", "Another structure of this formula, one built by analogy with a form of CrTa₂O₆, in space group Pc, lies 13 meV per atom below the crystal.", "The crystal comes out as a metal with its U, which suits insulators: a U favours moments, and an order of charges or orbitals that would open a gap can be missed."]}, "run_times": {"this_property": ["HSE06 single point with band energies, 3 runs (18 atoms, 108 k-points, spin-polarised): from 59 s to 77 s (both of those: bands at 9 k-points) on 16 vCPUs (AMD EPYC), summing to 3.3 min.", "PBEsol+U single point, 6 runs (18 atoms, 18 k-points, spin-polarised): 6 to 11 s each on 4 vCPUs (AMD EPYC), summing to 47 s.", "PBEsol+U search for the lowest filling of the orbitals (18 atoms, 18 k-points, spin-polarised, light settings): 74 s on 4 vCPUs (AMD EPYC).", "Together these used 61 vCPU-minutes."]}}